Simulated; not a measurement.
{"formula": "Ba2Mn2O5", "space_group": "Pbam", "property": "magnetic ordering temperature, exchange couplings and magnons", "method": {"name": "r²SCAN+U (U = 1.7 eV on Mn) fit to collinear orders' energies, with a classical Monte Carlo", "program": "The DFT code and UppASD 6.0.2", "known_error": "On oxides and fluorides with a U it was mostly too low, and came within a quarter of the measured ordering temperature for 7 of 9 in our first test but only 1 of 11 in a second, where it gave 0.1 to 2 times the measured one, and it was far too high for a ferromagnetic iodide."}, "notes": ["These values belong to the calculated collinear order, which may well not be the real one, and another order would have others.", "The couplings are from the energies of collinear orders, with the relaxed crystal held. 19 runs were made, in cells of up to 36 atoms. The k-meshes have 16 to 32 points.", "The magnons are from linear spin-wave theory without anisotropy.", "The Curie–Weiss temperature is much rougher than an ordering temperature, and can have the wrong sign where couplings compete.", "A coupling's neighbours are the number of such pairs that an atom of its first site has, on average.", "With the same couplings, quantum spins S would have mean-field and Curie–Weiss temperatures (S + 1)/S times as large as these classical ones.", "With a U the couplings and magnons may still be too strong. Classical spins order too low, which can hide that in the temperature.", "The remaining notes are on the crystal's structure and ground state.", "In our tests on oxides, the gap in r²SCAN with a U missed measured ones by 0.5 eV on average, and was about as often too wide as too narrow.", "r²SCAN+U can choose the wrong magnetic order, or give one to a crystal that really has none."], "caution": "Some of these results are doubtful; see the notes after them.", "values": {"neel_temperature_K": 226, "mean_field_temperature_K": 396, "curie_weiss_temperature_K": 182, "model_keeps_the_order": true, "magnon_bandwidth_meV": 88, "fastest_magnon_speed_km_per_s": 11, "slowest_magnon_speed_km_per_s": 5.2, "mean_spins_with_what_they_induce_μB": {"Mn": 4.0}, "chief_couplings": [{"pair": "Mn–Mn", "distance_Å": 3.88, "neighbours": 2, "spins": "opposed", "J_meV": -5.6}, {"pair": "Mn–Mn", "distance_Å": 3.92, "neighbours": 1, "spins": "opposed", "J_meV": -15.3}, {"pair": "Mn–Mn", "distance_Å": 4.0, "neighbours": 2, "spins": "parallel", "J_meV": 37.4}, {"pair": "Mn–Mn", "distance_Å": 4.27, "neighbours": 1, "spins": "opposed", "J_meV": -5.7}, {"pair": "Mn–Mn", "distance_Å": 5.68, "neighbours": 2, "spins": "opposed", "J_meV": 2.4}]}, "structure": {"cell": {"a": 5.757, "b": 11.357, "c": 3.884}, "sites": [["Ba", "4g", 0.2431, 0.1316, 0], ["Mn", "4h", 0.2288, 0.872, 0.5], ["O", "2b", 0, 0, 0.5], ["O", "4g", 0.2373, 0.3887, 0], ["O", "4h", 0.0193, 0.2642, 0.5]], "relaxed_in": "r²SCAN+U (U = 1.7 eV on Mn)", "starting_structure": "a guess, made by putting other elements into another crystal's structure, and relaxing or resizing it with learned potentials"}, "ground_state": {"method": "r²SCAN+U", "program": "dft", "energy_above_hull_meV_per_atom": 22, "magnetic_order": "antiferromagnetic"}, "notes_on_the_results": {"notes": ["They are fitted to E = −Σ J e·e over pairs of unit vectors, so a positive J favours parallel spins. There are 7 couplings, out to 5.7 Å, which take in those of longer bonds. Of the couplings, 2 are too small to tell from none, and taken as none. The fit misses the energies by 3.1 meV per spin, where those energies span 110 meV per spin. So large a misfit could hide weak couplings that matter, so the results are rough.", "All of one atom's couplings add up to: Mn +102 meV. In such a sum each counts as positive where it favours this order. In the model, parallel spins lie 28 meV per spin above this order, with the structure held.", "In the model this order is stable against every small turn, so no spiral, canting or other order lies lower.", "The remaining notes are on the crystal's structure and ground state.", "The crystal lies 22 meV per atom above another structure of this formula, one from our own calculations in space group Ama2.", "In rougher runs, whose k-points may differ, another magnetic order has nearly the lowest one's energy, and a gap in r²SCAN+U that is about 1.0 eV narrower."]}, "run_times": {"this_property": ["r²SCAN+U single point, 11 runs (spin-polarised): from 14 s (18 atoms, 32 k-points) to 63 s (36 atoms, 18 k-points) on 4 vCPUs (AMD EPYC), summing to 7.1 min.", "r²SCAN+U single point, 8 runs (36 atoms, spin-polarised): from 12 s (25 k-points) to 27 s (18 k-points) on 16 vCPUs (AMD EPYC), summing to 2.0 min.", "UppASD, classical Heisenberg Monte Carlo temperature scan with the model's ground state and spin waves (8 spins and 32 couplings per cell, supercells of some thousands of spins): 22 s on 16 vCPUs (Intel Xeon).", "Together these used 67 vCPU-minutes."]}}